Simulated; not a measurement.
{"formula": "LaCuAl", "space_group": "C2/m", "property": "orbital make-up of the electronic states", "method": {"name": "r²SCAN, with Löwdin's projections of the states", "program": "our DFT code", "known_error": "In our tests on 61 crystals, our DFT code and VASP agreed within 0.05 eV on a centre and 1 point on a share nine times in ten, but another choice of orbitals often changes a share by 10 to 60% of itself, and typically moves a centre by 0.1 eV, or by 0.3 for an early metal's d and 0.7 for a metal's p."}, "notes": ["Our DFT code projects the states on free atoms' orbitals, made orthogonal by Löwdin's method, and our own script averages over energy, so counts and shares are approximate.", "A shell's centre is the mean energy of the middle 80% of its filled states, over all its element's atoms, and its marks are the means around their 10% and 90% points. Its count includes its share of the bonds, so a formally empty shell has one too.", "Energies are from the Fermi level, and states are counted down to −12 eV, or −17 for La 5d and Al 3p. A shell may have gaps between its marks, so its centre is a mean and needn't be a level. Weight in a distant band can pull a mark far out, and the centre too.", "Densities of states are of both spins, and are converged to about 5%, except beside narrow peaks and in dips. Those at the Fermi level are averaged over about 0.1 eV, so beside a steep edge they take in its tail.", "The rest of the states lies in shells that aren't named, such as most elements' outer s, or in no orbital, as between the atoms. Most metals' empty p shells aren't projected on, so their neighbours' counts and shares take in part of that weight.", "The d shell of La is wide enough to take in part of the neighbours' states, so its weight in the filled states and at the Fermi level can be too high.", "The f shell of La is empty in the free atom, so its count is mixed in from other states, and its weight in the filled states and at the Fermi level depends much on the projection."], "structure": {"cell": {"a": 11.327, "b": 4.258, "c": 5.481, "beta": 94.3}, "sites": [["La", "4i", 0.1127, 0, 0.3325], ["Cu", "4i", 0.2141, 0, 0.8693], ["Al", "4i", 0.4017, 0, 0.1552]], "relaxed_in": "r²SCAN", "starting_structure": "a calculated one from the Alexandria database"}, "values": {"filled_shells": {"La 5d": {"electrons_per_atom": 2.3, "centre_eV": -2.07, "lower_mark_eV": -5.3, "upper_mark_eV": -0.3}, "La 4f": {"electrons_per_atom": 0.2, "centre_eV": -1.52, "lower_mark_eV": -4.1, "upper_mark_eV": -0.2}, "Cu 3d": {"electrons_per_atom": 9.7, "centre_eV": -3.58, "lower_mark_eV": -4.2, "upper_mark_eV": -2.9}, "Al 3p": {"electrons_per_atom": 2.3, "centre_eV": -2.12, "lower_mark_eV": -5.0, "upper_mark_eV": -0.5}}, "states_at_the_fermi_level_per_eV_per_atom": 0.67, "mean_states_per_eV_per_atom_in_ranges_from_the_fermi_level": {"−1.5 to 0 eV": 0.61, "−0.3 to 0 eV": 0.58, "0 to 0.3 eV": 0.84, "0 to 1.5 eV": 0.68}, "shares_at_the_fermi_level_percent": {"La 5d": 52, "Al 3p": 22, "La 4f": 6, "Cu 3d": 4, "the rest": 16}, "states_at_the_fermi_level_per_eV_per_atom_of_its_element": {"La 5d": 1.04, "La 4f": 0.12, "Cu 3d": 0.087, "Al 3p": 0.45}}, "ground_state": {"method": "r²SCAN", "program": "our DFT code", "energy_above_hull_meV_per_atom": 17, "magnetic_order": "none"}, "notes_on_the_results": {"notes": ["Within 1.5 eV of the Fermi level the density of states, per eV and atom and averaged over about 0.1 eV, is highest (0.94) at the upper end of that range. Within 1.5 eV of the Fermi level it is lowest (0.41) at +1.05 eV.", "The remaining notes are on the crystal's structure and ground state.", "Another structure of this formula, one built by analogy with a form of PrCuAl, in space group P-62m, lies 17 meV per atom below the crystal."]}, "run_times": {"this_property": ["Our DFT code, r²SCAN single point with density of states (6 atoms, 567 k-points, 3,468-point k-mesh for the density of states): 44 s on 16 vCPUs (Intel Xeon)."]}}